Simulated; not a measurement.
{"formula": "NaAg2", "space_group": "Fd-3m", "property": "surface energy and work function", "of": {"face": "(1 1 1)", "termination": "half a plane of Ag, with Na at 0.57 Å beneath it as cut"}, "method": {"name": "r²SCAN on a slab", "program": "dft", "known_error": "In our r²SCAN tests, work functions were 0.2 eV too low on average and up to 0.7 (37 faces of 16 crystals), and five elements' mean surface energies within 21% of measurement; compounds' are untested."}, "notes": ["The surface stress is rough: in our test on one face of a metal, it went from 0.8 to 1.9 N/m with the mesh and the thickness.", "The cut leaves half of one plane on each side, and a face that ends in a whole plane can have very different values.", "The cut breaks 33.2 Na–Ag (3.28 Å), 11.1 Ag–Ag (2.80 Å) and 11.1 Na–Na (3.43 Å) bonds per nm², for the two new faces together.", "The slab is bare and stoichiometric. A learned potential (PET-OMat) chose its cut and starting positions, from which r²SCAN relaxed it. A reconstruction may have been missed, and no other thickness was tried."], "caution": "The crystal's structure or ground state is in some doubt; see the notes after the results.", "structure": {"origin_choice": 2, "cell": {"a": 7.916}, "sites": [["Na", "8a", 0.125, 0.125, 0.125], ["Ag", "16d", 0.5, 0.5, 0.5]], "relaxed_in": "r²SCAN", "starting_structure": "a measured one from the Crystallography Open Database", "slab": {"atoms": 36, "thickness_A": 13.7, "surface_cell": {"a": 5.6, "b": 9.7, "gamma": 90.0}}}, "values": {"surface_energy_J_per_m2": 0.68, "work_function_eV": 3.07, "tensile_surface_stress_averaged_over_directions_N_per_m": 0.7, "outer_atoms_move_out_from_slab_middle_A": {"Ag": -0.05}}, "ground_state": {"method": "r²SCAN", "program": "dft", "energy_above_hull_meV_per_atom": 0, "magnetic_order": "none"}, "notes_on_the_results": {"notes": ["Another cut of this face gives 0.69 J/m², as the mean of its two sides.", "The remaining notes are on the crystal's structure and ground state.", "Learned potentials relaxed some other structures of this formula and put them higher, and DFT didn't calculate them, so one may still be lower."]}, "run_times": {"this_property": ["The learned potential PET-OMat, first guess at the structure, which DFT may not use (6 atoms): 8 s on 4 vCPUs (Intel Xeon).", "The learned potential PET-OMat, screening and relaxations of candidate slabs, 3 runs (at most 112 atoms): from 38 s (1 face) to 1.9 min (7 faces) on 16 vCPUs (AMD EPYC), summing to 3.2 min.", "r²SCAN relaxation in a fixed cell, 6 runs (cell with vacuum): from 19 s (18 atoms, 49 k-points, 4 steps) to 70 s (48 atoms, 28 k-points, 3 steps) on 16 vCPUs (AMD EPYC), summing to 3.9 min.", "r²SCAN single point, 8 runs: from 15 s (18 atoms, 100 k-points, cell with vacuum) to 79 s (36 atoms, 60 k-points, cell with vacuum) on 16 vCPUs (AMD EPYC), summing to 6.2 min.", "r²SCAN single point, 3 runs (6 atoms): from 37 s (1,500 k-points) to 67 s (1,680 k-points) on 4 vCPUs (AMD EPYC), summing to 2.4 min.", "Together these used 3.7 vCPU-hours.", "These runs were for 6 cuts of its faces together."]}}